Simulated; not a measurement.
{"formula": "KNaSnBr6", "space_group": "P-31c", "property": "electric field gradients and quadrupole couplings", "method": {"name": "r²SCAN+rVV10", "program": "dft", "known_error": "In our tests on 74 crystals, 83 quadrupole couplings of various elements lay typically 10% from the measured ones, and within 25% four times in five, though small ones can be far off."}, "notes": ["The gradients are for atoms at rest. Vzz is the tensor's principal value of largest size. A coupling is the size of eQVzz/h, for the isotope's tabulated quadrupole moment Q (Stone, IAEA, INDC(NDS)-0833, 2021).", "Spin–orbit coupling is left out, which can move the gradients at and beside Sn. In our tests it moved some heavy elements' by next to nothing, and Bi's in Bi₂Se₃ by over half.", "The remaining notes are on the crystal's structure and ground state.", "The gap of a halide in r²SCAN+rVV10 is typically 25 to 35% too narrow, by our tests."], "values": {"sites": {"K": {"Vzz_1e21_V_per_m2": -0.18, "asymmetry": 0.0, "isotope": "39K", "quadrupole_coupling_size_MHz": 0.262, "highest_NQR_line_MHz": 0.131}, "Na": {"Vzz_1e21_V_per_m2": 0.25, "asymmetry": 0.0, "isotope": "23Na", "quadrupole_coupling_size_MHz": 0.634, "highest_NQR_line_MHz": 0.317}, "Sn": {"Vzz_1e21_V_per_m2": -0.34, "asymmetry": 0.0}, "Br": {"Vzz_1e21_V_per_m2": 38.6, "asymmetry": 0.17, "Vzz_axis": "towards a neighbouring Sn", "isotope": "79Br", "quadrupole_coupling_size_MHz": 288, "highest_NQR_line_MHz": 145}}}, "structure": {"cell": {"a": 7.266, "c": 13.295}, "sites": [["K", "2b", 0, 0, 0], ["Na", "2c", "1/3", "2/3", 0.25], ["Sn", "2d", "2/3", "1/3", 0.25], ["Br", "12i", 0.0309, 0.3834, 0.6346]], "relaxed_in": "r²SCAN+rVV10", "starting_structure": "a calculated one from the Alexandria database"}, "ground_state": {"method": "r²SCAN+rVV10", "program": "dft", "energy_above_hull_meV_per_atom": 43, "magnetic_order": "none"}, "notes_on_the_results": {"notes": ["By Löwdin's projections, Br's p orbital along the axis of Vzz holds 1.57 electrons, and the two across it 1.94 each on average. These counts move charge from anions to cations, so they compare only between sites with like neighbours, and to about 0.03 electron. In our tests such counts followed large changes of a gradient, but not always those of about 10%."]}, "run_times": {"this_property": ["r²SCAN+rVV10 single point with electric field gradients (18 atoms, 75 k-points): 17 s on 16 vCPUs (Intel Xeon).", "r²SCAN+rVV10 single point (18 atoms, 75 k-points): 19 s on 16 vCPUs (Intel Xeon).", "Together these used 9.6 vCPU-minutes."]}}